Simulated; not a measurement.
{"formula": "CuGaO2", "space_group": "R-3m", "property": "relaxed structure and ground state", "method": {"name": "PBE", "program": "dft", "in_general": "The crystal is relaxed with density functional theory in a plane-wave PAW code, using PBE, a GGA functional, with spin. DFT starts from a learned potential's guess (PET-MAD or PET-OMat) where that lies near the starting structure, and from the starting structure too where the guess goes far. A few collinear magnetic orders are tried wherever a moment survives, and the relaxation keeps the starting symmetry unless such an order lowers it. All this is at 0 K, for perfectly ordered crystals, without zero-point energy, spin–orbit coupling, a Hubbard U or long-range dispersion forces."}, "structure": {"cell": {"a": 3.017, "c": 17.31}, "sites": [["Cu", "3a", 0, 0, 0], ["Ga", "3b", 0, 0, 0.5], ["O", "6c", 0, 0, 0.1079]], "relaxed_in": "PBE", "starting_structure": "a calculated one from the Materials Project", "before_relaxation": {"space_group": "R-3m", "cell": {"a": 2.971, "c": 17.187}, "sites": [["Cu", "3a", 0, 0, 0], ["Ga", "3b", 0, 0, 0.5], ["O", "6c", 0, 0, 0.1078]]}}, "values": {"volume_Å3_per_atom": 11.37, "density_g_per_cm3": 6.03, "formation_energy_eV_per_atom": -1.301, "band_gap_eV": 0.76, "least_direct_gap_eV": 1.47, "magnetic_order": "none"}, "notes_on_the_results": {"notes": ["Relaxed CuGaO₂: space group R-3m, 4 atoms in the primitive cell, 11.37 Å³ per atom, 6.03 g/cm³", "Neighbours: Cu has 2 O at 1.87 Å (180° apart). Ga has 6 O at 2.02 Å [GaO₆ octahedron, angles 83 to 97°]. O has 1 Cu at 1.87 Å and 3 Ga at 2.02 Å. The shortest Cu–Cu distance is 3.02 Å, Ga–Ga 3.02 Å and Cu–Ga 3.37 Å.", "Formation energy: −1.301 eV per atom, from fcc Cu (space group Fm-3m), α-Ga (space group Cmce) and O₂ molecules.", "Magnetism: no moments. No lower state came from starting with parallel or opposed spins.", "Band gap (PBE): 0.76 eV, indirect, from the zone-boundary point k = (0, 0.5, 1) to Γ. The least direct gap is 1.47 eV, at Γ. Here k is in the reciprocal axes of the conventional cell."]}, "run_times": {"this_calculation": ["The learned potential PET-MAD, first guess at the structure, which DFT may not use (4 atoms): 10 s on 4 vCPUs (AMD EPYC).", "PBE single point, 4 runs: from 2 s (4 atoms, 256 k-points, light settings) to 15 s (8 atoms, 128 k-points, spin-polarised, light settings) on 4 vCPUs, summing to 24 s.", "PBE relaxation (4 atoms, 400 k-points, 8 steps): 20 s on 4 vCPUs (Intel Xeon).", "PBE single point with band energies, 2 runs (4 atoms, 500 k-points): 2 s (bands at 40 k-points) and 7 s (bands at 301 k-points) on 4 vCPUs.", "Together these used 4.2 vCPU-minutes."]}}